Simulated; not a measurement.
{"formula": "Cu4Au3Ga", "space_group": "Immm", "property": "plasma frequency and Fermi velocity", "method": {"name": "r²SCAN", "program": "The DFT code and BoltzTraP2 26.3.1", "known_error": "In our tests on 28 metals, its plasma frequencies missed the measured ones by 13% in the median and were mostly too high, most of all in the magnets Fe and FeSn, at 1.7 and 2.6 times the measured."}, "notes": ["BoltzTraP2 interpolated the bands from 1972 irreducible k-points. The sums over the Fermi surface are at 300 K, without spin–orbit coupling. The plasma frequency is Drude's, unscreened. All electrons are taken to have one mean free path λ, which isn't calculated. Correlations that make electrons heavier are left out."], "values": {"plasma_frequency_eV": 6.35, "rms_fermi_velocity_1e5_m_per_s": 9.64, "resistivity_times_mean_free_path_1e-16_ohm_m2": 12.2, "lowest_plasma_frequency_eV": 5.44, "highest_plasma_frequency_eV": 6.92, "resistivity_times_mean_free_path_along_best_axis_1e-16_ohm_m2": 10.6, "resistivity_times_mean_free_path_along_worst_axis_1e-16_ohm_m2": 16.4}, "structure": {"cell": {"a": 3.679, "b": 3.932, "c": 15.778}, "sites": [["Cu", "4i", 0, 0, 0.2466], ["Cu", "4j", 0.5, 0, 0.1352], ["Au", "2a", 0, 0, 0], ["Au", "4j", 0.5, 0, 0.3663], ["Ga", "2c", 0.5, 0.5, 0]], "relaxed_in": "r²SCAN", "starting_structure": "a calculated one from the Alexandria database"}, "ground_state": {"method": "r²SCAN", "program": "dft", "energy_above_hull_meV_per_atom": 27, "magnetic_order": "none"}, "notes_on_the_results": {"notes": ["The plasma frequency is 6.92 eV along a, 6.61 along b and 5.44 along c, with a root mean square of 6.35. On their own k-mesh, these sums have 0.24 states per eV and atom at the Fermi level.", "The resistivity times λ is 10.6 × 10⁻¹⁶ Ω m² along a, 11.1 along b and 16.4 along c, with a harmonic mean of 12.2."]}, "run_times": {"this_property": ["r²SCAN single point with band energies (8 atoms, 384 k-points, bands at 128 k-points): 24 s on 4 vCPUs (AMD EPYC).", "r²SCAN single point with band energies, 7 runs (8 atoms, 384 k-points): from 13 s (bands at 320 k-points) to 30 s (bands at 850 k-points) on 16 vCPUs (AMD EPYC), summing to 2.1 min.", "BoltzTraP2, band interpolation and Boltzmann transport, 4 runs (8 atoms, 5 bands): from 10 s (278 irreducible k-points) to 27 s (1,972 irreducible k-points) on 4 vCPUs (Intel Xeon), summing to 61 s.", "Together these used 40 vCPU-minutes."]}}